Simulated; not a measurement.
{"formula": "HfNi5As", "space_group": "P4/mmm", "property": "orbital make-up of the electronic states", "method": {"name": "r²SCAN, with Löwdin's projections of the states", "program": "our DFT code", "known_error": "In our tests on 61 crystals, our DFT code and VASP agreed within 0.05 eV on a centre and 1 point on a share nine times in ten, but another choice of orbitals often changes a share by 10 to 60% of itself, and typically moves a centre by 0.1 eV, or by 0.3 for an early metal's d and 0.7 for a metal's p."}, "notes": ["Our DFT code projects the states on free atoms' orbitals, made orthogonal by Löwdin's method, and our own script averages over energy, so counts and shares are approximate.", "A shell's centre is the mean energy of the middle 80% of its filled states, over all its element's atoms, and its marks are the means around their 10% and 90% points. Its count includes its share of the bonds, so a formally empty shell has one too.", "Energies are from the Fermi level, and states are counted down to −12 eV, or −17 for Hf 5d, As 4s and As 4p. A shell may have gaps between its marks, so its centre is a mean and needn't be a level. Weight in a distant band can pull a mark far out, and the centre too.", "Densities of states are of both spins, and are converged to about 5%, except beside narrow peaks and in dips. Those at the Fermi level are averaged over about 0.1 eV, so beside a steep edge they take in its tail.", "The rest of the states lies in shells that aren't named, such as most elements' outer s, or in no orbital, as between the atoms. Most metals' empty p shells aren't projected on, so their neighbours' counts and shares take in part of that weight.", "These states are calculated without spin–orbit coupling, which would split Hf 5d."], "values": {"filled_shells": {"Hf 5d": {"electrons_per_atom": 3.2, "centre_eV": -3.41, "lower_mark_eV": -5.3, "upper_mark_eV": -1.6}, "Ni 3d": {"electrons_per_atom": 8.9, "centre_eV": -2.37, "lower_mark_eV": -4.0, "upper_mark_eV": -1.2}, "As 4s": {"electrons_per_atom": 1.6, "centre_eV": -12.82, "lower_mark_eV": -13.7, "upper_mark_eV": -6.7}, "As 4p": {"electrons_per_atom": 3.9, "centre_eV": -5.38, "lower_mark_eV": -7.1, "upper_mark_eV": -2.0}}, "states_at_the_fermi_level_per_eV_per_atom": 0.54, "mean_states_per_eV_per_atom_in_ranges_from_the_fermi_level": {"−1.5 to 0 eV": 0.76, "−0.3 to 0 eV": 0.47, "0 to 0.3 eV": 0.37, "0 to 1.5 eV": 0.59}, "shares_at_the_fermi_level_percent": {"Ni 3d": 65, "As 4p": 11, "Hf 5d": 8, "As 4s": 3, "the rest": 13}, "states_at_the_fermi_level_per_eV_per_atom_of_its_element": {"Hf 5d": 0.31, "Ni 3d": 0.49, "As 4s": 0.12, "As 4p": 0.43}}, "structure": {"cell": {"a": 3.718, "c": 6.543}, "sites": [["Hf", "1a", 0, 0, 0], ["Ni", "1c", 0.5, 0.5, 0], ["Ni", "4i", 0, 0.5, 0.2832], ["As", "1d", 0.5, 0.5, 0.5]], "relaxed_in": "r²SCAN", "starting_structure": "a calculated one from the Alexandria database"}, "ground_state": {"method": "r²SCAN", "program": "our DFT code", "energy_above_hull_meV_per_atom": 53, "magnetic_order": "none"}, "notes_on_the_results": {"notes": ["Within 1.5 eV of the Fermi level the density of states, per eV and atom and averaged over about 0.1 eV, is highest (2.66) at the lower end of that range. Within 1.5 eV of the Fermi level it is lowest (0.14) at −0.50 eV."]}, "run_times": {"this_property": ["Our DFT code, r²SCAN single point with density of states (7 atoms, 600 k-points, 3,240-point k-mesh for the density of states): 45 s on 4 vCPUs (AMD EPYC)."]}}